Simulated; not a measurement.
{"fragment": "SiHCl2", "formula": "SiHCl2", "face": "Mo₃Si(110)", "about": "Part of a network of reactions for the thermal atomic layer deposition of Mo3Si on itself. The slab was cut from the crystal at rev-vdW-DF2's lattice (a = 4.891 Å), and is 6.7 Å thick, with its lowest 44% of atoms held and Si outermost. In rev-vdW-DF2 it had the lowest surface energy of 15 endings of 5 low-index faces that aren't polar, each in its smallest cell, at chemical potentials midway between those of the film's equilibria with its two neighbouring solids. In rev-vdW-DF2's tests of this slab with Cl, CO and an adatom, a finer k-mesh than the energies' moved an energy of adsorption by up to 0.008 eV (0.5%), a wider cell (where the site was the same) by 0.005 eV (0.3%), and more held layers by 0.05 eV (3.1%), where the percentages are of those energies' mean size.", "method": "Plane-wave PAW DFT. rev-vdW-DF2 made the structures and vibrations, from starts that learned potentials proposed, and r²SCAN+rVV10, optB88-vdW and RPBE are single points on those structures. optB88-vdW is close kin to rev-vdW-DF2, so their agreement shows little, and RPBE has no dispersion, so it binds large fragments too weakly. A star marks what is adsorbed. Each fragment is alone in its cell on a clean face, where a film that grows is crowded and rough. Energies are electronic, with no zero-point energy unless they say so. The slab is Mo48Si24, with its lowest 32 atoms held, in a cell of 1.35 nm² by 22.5 Å, with a dipole correction. Its k-mesh is 2×2 shifted for structures and 3×3 shifted for energies, which are extrapolated from a Gaussian smearing of 0.2 eV. Each energy had a search for lower electronic states. rev-vdW-DF2's also tested for a magnet, and the other methods have spin only where it found one. Free molecules and solids were relaxed in rev-vdW-DF2 too, in cells and meshes of their own, and each method has one cutoff for them and the slab. Atoms count as bonded within 1.22 times the sum of their covalent radii plus 0.1 Å, and hollows of different stacking aren't told apart. Wavenumbers are with the slab held still, so by the reduced mass the stretch of a bond to one of its atoms is too low, by up to about half where that atom is much the lighter.", "search": "The learned potential PET-MAD relaxed 112 starts, which were made by docking it at random sites. It then tried 64 changes to the lowest. Another learned potential relaxed 144 more starts. DFT relaxed 5 of the proposed structures.", "known_errors": ["Against 9 binding energies of H, O and small molecules on Ru, Rh and Ir, derived from measurements, the mean absolute error was 0.33 eV (29% of the mean size) in rev-vdW-DF2, 0.49 (43%) in r²SCAN+rVV10, 0.33 (29%) in optB88-vdW and 0.29 (25%) in RPBE. In rev-vdW-DF2, all of them were too strong. RPBE's error is mostly that of NH₃ and two alkanes, which it binds too weakly or not at all. In rev-vdW-DF2, 7 differences between them of over 0.2 eV (0.61 on average) were 25% off, and 100% had the right sign. So rev-vdW-DF2 missed our pass mark (0.2 eV and 25%, with differences under 50% off and 85% right in sign). Trends between faces are barely tested. No measured case had a halogen, a precursor or a large ligand, or was on Mo or a compound.", "A random 75 early fragments were searched again, about three times as hard and from another seed. In rev-vdW-DF2 that found a state over 0.1 eV lower (3% of a mean formation energy) in 6 of them, by at most 0.8 eV. The larger ones among them had had about 50 to 65 starts on PET-MAD, where later ones have 112."], "first_starts_that_became_something_else_on_PET-MAD": {"SiHCl* + Cl*": 4}, "formation_energy_eV": {"reaction": "2 HCl(g) + SiH4(g) → SiHCl2* + 2.5 H2(g)", "rev-vdW-DF2": -2.85, "r²SCAN+rVV10": -2.9, "optB88-vdW": -2.84, "RPBE": -2.02, "range": "0.88 eV, 33% of their mean size (0.06 eV without RPBE)", "signs": "agree"}, "in_rev-vdW-DF2": {"bonded": "Si to 2 Mo and 2 Si; H to 1 Mo", "bonds_to_the_slab_Å": {"Si2–Mo(s)": [2.49, 2.77], "Si2–Si(s)": [2.75, 2.76], "H3–Mo(s)": [1.85]}, "own_bonds_Å": {"Cl1–Si2": 2.12, "Si2–H3": 1.69, "Si2–Cl4": 2.12}, "bader_charge_e": -0.45, "bader_charges_e": {"Cl1": -0.72, "Si2": 1.53, "H3": -0.55, "Cl4": -0.72}, "work_function_eV": {"clean": 4.7, "with_it": 5.18}, "d_band_centre_of_the_bonded_atoms_when_clean_eV": -0.28, "largest_move_of_a_slab_atom_Å": 0.16, "wavenumbers_cm-1": "40 65 69 129 138 205 247 456 473 665 1215 1458", "poses_and_their_eV_above_it_on_the_structures_mesh": [["Si to 2 Mo and 2 Si; H to 1 Mo", 0.0], ["Si to 1 Mo; Cl to 1 Mo", 0.06], ["Cl to 1 Mo (×2); Si to 1 Mo and 1 Si", 0.17], ["Si to 3 Mo and 1 Si; H to 1 Mo", 0.29]], "structure_Å": "Cl1 0.00 0.00 3.07; Si2 0.12 -1.60 1.69; H3 -1.54 -1.62 1.41; Cl4 0.12 -3.25 3.02; Mo(s) -1.65 -1.71 -0.43; Mo(s) 1.40 -1.48 -0.45; Si(s) -0.06 -3.72 -0.06; Si(s) -0.16 0.53 -0.05"}, "run_times": ["a search for a fragment's poses with the learned potential PET-MAD (76 atoms): 436 s on 16 vCPUs (AMD EPYC).", "relaxations with a learned potential, and not DFT (76 atoms): 21 s on one shared H100.", "rev-vdW-DF2 relaxation of a slab, 6 runs (72 to 76 atoms): 31 to 113 s each on 16 vCPUs (AMD EPYC, Intel Xeon).", "rev-vdW-DF2 single point on a slab, with a search for lower electronic states, 4 runs (72 to 76 atoms): 19 to 367 s each on 16 vCPUs (AMD EPYC).", "r²SCAN+rVV10 single point on a slab, with a search for lower electronic states, 2 runs (72 to 76 atoms): 95 to 240 s each on 16 vCPUs (AMD EPYC).", "optB88-vdW single point on a slab, with a search for lower electronic states, 2 runs (72 to 76 atoms): 30 to 53 s each on 16 vCPUs (AMD EPYC).", "RPBE single point on a slab, with a search for lower electronic states, 2 runs (72 to 76 atoms): 39 to 56 s each on 16 vCPUs (AMD EPYC).", "rev-vdW-DF2 force constants of an adsorbate by finite differences in the DFT code (76 atoms): 516 s on 16 vCPUs (AMD EPYC)."]}